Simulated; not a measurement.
{"formula": "Ag2MgSnS4", "space_group": "I-4", "property": "core-level binding energy in X-ray photoemission", "of": {"line": "S 2p3/2"}, "method": {"name": "HSE06 without the valence electrons' spin–orbit coupling, with a core electron taken out of one atom in a supercell of 64 atoms, and the valence electrons relaxed (ΔSCF)", "program": "dft", "known_error": "In our tests without moments, this calculation in HSE06 missed 25 measured lines of B to Ti by 0.45 eV on average, mostly on the low side."}, "notes": ["The hole leaves the supercell charged. The DFT code adds 0.31 eV for its periodic images, with the electrons' permittivity of 5.8 to 5.9 that it gives in r²SCAN.", "Counted from the valence band's top, an energy tells as much of that top as of the atom's charge, and a spectrum that is counted from the Fermi level would lie higher.", "The energies are the calculation's own, with no measured line to set their scale. In the supercell, the DFT code's search for a lower state of the electrons was off. Satellites, vibrations and surfaces are left out.", "The remaining notes are on the crystal's structure and ground state.", "r²SCAN puts Cu's and Ag's filled d levels too high, so such a compound's gap is typically 0.6 to 1.1 eV too narrow, and can close."], "values": {"binding_energy_from_the_valence_band_top_eV": 160.5, "counted_from": "the valence band's top"}, "structure": {"cell": {"a": 5.84, "c": 11.214}, "sites": [["Ag", "2a", 0, 0, 0], ["Ag", "2c", 0, 0.5, 0.25], ["Mg", "2b", 0, 0, 0.5], ["Sn", "2d", 0, 0.5, 0.75], ["S", "8g", 0.2306, 0.254, 0.6254]], "relaxed_in": "r²SCAN", "starting_structure": "a calculated one from the Alexandria database"}, "ground_state": {"method": "r²SCAN", "program": "dft", "energy_above_hull_meV_per_atom": 5, "magnetic_order": "none"}, "notes_on_the_results": {"notes": ["The same calculation in plain r²SCAN gives 163.00 eV. Part of that difference is the core's own, and alike in all of the element's crystals."]}, "run_times": {"this_property": ["HSE06 single point (8 atoms, 72 k-points): 16 s on 16 vCPUs (AMD EPYC).", "r²SCAN DFPT permittivity and Born charges with their ground state (8 atoms, 5×5×5 k-mesh, 7×7×7 k-mesh for the density and further k-points of its own for the field's response): 25 s on 16 vCPUs (AMD EPYC).", "pydefect, image-charge correction: 2 s on 4 vCPUs (Intel Xeon).", "HSE06 ΔSCF core-level binding energy from a ground state and a spin-polarised core-hole run (64 atoms, 9 k-points): 59 min on 32 vCPUs (Intel Xeon).", "r²SCAN single point (8 atoms, 72 k-points): 5 s on 4 vCPUs (AMD EPYC).", "r²SCAN ΔSCF core-level binding energy from a ground state and a spin-polarised core-hole run (64 atoms, 9 k-points): 4.3 min on 16 vCPUs (AMD EPYC).", "Together these used 33 vCPU-hours."]}}